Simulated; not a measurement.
{"formula": "SrMgH4", "space_group": "Cmc2_1", "property": "effective masses", "method": {"name": "r²SCAN without spin–orbit coupling or phonons, as the bare bands' conductivity masses, averaged over each edge's carriers at 300 K", "program": "The DFT code and BoltzTraP2 26.3.1", "known_error": "In our tests against HSE06 with spin–orbit coupling, r²SCAN's mean masses were 8% off for the electrons of 12 semiconductors and 13% off for the holes of nine, which were mostly too light."}, "notes": ["A carrier's mass is the harmonic mean over directions.", "The distance to the next band is the least at one k-point, among the states within 0.1 eV of the edge.", "Coordinates of k are in the reciprocal axes of the conventional cell.", "The remaining notes are on the crystal's structure and ground state.", "The gap in r²SCAN is typically 20 to 30% too narrow, by our tests."], "caution": "The crystal's structure or ground state is in some doubt; see the notes after the results.", "values": {"electron_mass_mₑ": 0.94, "electron_masses_by_direction_mₑ": {"along a": 0.73, "along b": 0.91, "along c": 1.4}, "electron_density_of_states_mass_mₑ": 1.6, "effective_density_of_conduction_states_at_300_K_per_cm3": 5e+19, "conduction_bottom_at": "near k = (0.29, 0, 0)", "distance_to_the_next_conduction_band_eV": 0.5, "hole_mass_mₑ": 0.91, "hole_masses_by_direction_mₑ": {"along a": 0.86, "along b": 0.9, "along c": 0.96}, "hole_density_of_states_mass_mₑ": 0.88, "effective_density_of_valence_states_at_300_K_per_cm3": 2.1e+19, "valence_top_at": "zone-boundary point k = (0, 1, 0)", "distance_to_the_next_valence_band_eV": 1.0}, "structure": {"cell": {"a": 3.956, "b": 13.513, "c": 5.562}, "sites": [["Sr", "4a", 0, 0.1515, 0], ["Mg", "4a", 0, 0.4153, 0.0444], ["H", "4a", 0, 0.0752, 0.5733], ["H", "4a", 0, 0.3, 0.2464], ["H", "4a", 0, 0.3338, 0.7682], ["H", "4a", 0, 0.4616, 0.3858]], "relaxed_in": "r²SCAN", "starting_structure": "a calculated one from the Materials Project"}, "ground_state": {"method": "r²SCAN", "program": "dft", "energy_above_hull_meV_per_atom": 0, "magnetic_order": "none"}, "notes_on_the_results": {"notes": ["The remaining notes are on the crystal's structure and ground state.", "Learned potentials relaxed some other structures of this formula and put them higher, and DFT didn't calculate them, so one may still be lower."]}, "run_times": {"this_property": ["r²SCAN single point with band energies (12 atoms, 72 k-points, bands at 80 k-points): 10 s on 4 vCPUs (AMD EPYC).", "r²SCAN single point with band energies, 4 runs (12 atoms, 72 k-points): from 7 s (bands at 244 k-points) to 12 s (bands at 320 k-points) on 16 vCPUs (AMD EPYC), summing to 37 s.", "BoltzTraP2, band interpolation and Boltzmann transport (12 atoms, 4 bands, 557 irreducible k-points): 5 s on 4 vCPUs (AMD EPYC).", "Together these used 11 vCPU-minutes."]}}